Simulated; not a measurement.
{"formula": "NaPaPuS4", "space_group": "Imma", "property": "orbital make-up of the electronic states", "method": {"name": "r²SCAN+rVV10, with Löwdin's projections of the states", "program": "our DFT code", "known_error": "In our tests on 61 crystals, our DFT code and VASP agreed within 0.05 eV on a centre and 1 point on a share nine times in ten, but another choice of orbitals often changes a share by 10 to 60% of itself, and typically moves a centre by 0.1 eV, or by 0.3 for an early metal's d and 0.7 for a metal's p."}, "notes": ["Our DFT code projects the states on free atoms' orbitals, made orthogonal by Löwdin's method, and our own script averages over energy, so counts and shares are approximate.", "A shell's centre is the mean energy of the middle 80% of its filled states, over all its element's atoms, and its marks are the means around their 10% and 90% points. Its count includes its share of the bonds, so a formally empty shell has one too.", "In reality the 5f states of Pa and Pu are much changed by spin–orbit coupling and by correlation, which are left out, so their figures are only a rough guide.", "The shares of the highest filled and the lowest empty state are means over any states that are degenerate with them. Those within 0.3 eV can differ, since a flatter band nearby can outweigh that state.", "The rest of the states lies in shells that aren't named, such as most elements' outer s, or in no orbital, as between the atoms. Most metals' empty p shells aren't projected on, so their neighbours' counts and shares take in part of that weight.", "The d shells of Pa and Pu are wide enough to take in part of the neighbours' states, so their weight in the filled states can be too high.", "The remaining notes are on the crystal's structure and ground state.", "Few compounds of Pa have been made, so a missing competing phase is likelier than usual.", "A partly filled 5f shell has several states in r²SCAN, and a calculation can end in one that is up to 0.1 eV per atom above the lowest, with another gap and another ranking of the magnetic orders.", "The ground state's moments on protactinium and plutonium are the spins alone, without the orbital moments that spin–orbit coupling brings. The real moments on protactinium and plutonium, and their order, may be quite different, or they may vanish.", "r²SCAN puts the filled 5f levels of protactinium and plutonium too high and the empty ones too low, so the real gap may be much wider than r²SCAN's.", "r²SCAN+rVV10 can choose the wrong magnetic order, or give one to a crystal that really has none."], "caution": "The crystal's structure or ground state is in some doubt; see the notes after the results.", "structure": {"cell": {"a": 8.234, "b": 8.241, "c": 11.61}, "sites": [["Na", "4e", 0, 0.25, 0.63], ["Pa", "4a", 0, 0, 0], ["Pu", "4c", 0.25, 0.25, 0.25], ["S", "8h", 0, 0.0229, 0.2334], ["S", "8i", 0.2223, 0.25, 0.0078]], "relaxed_in": "r²SCAN+rVV10", "starting_structure": "a calculated one from the Alexandria database"}, "values": {"filled_shells": {"Pa 6d": {"electrons_per_atom": 2.3, "centre_eV": null, "lower_mark_eV": null, "upper_mark_eV": -3.2}, "Pa 5f": {"electrons_per_atom": 1.8, "centre_eV": -1.36, "lower_mark_eV": -3.5, "upper_mark_eV": -0.1}, "Pu 6d": {"electrons_per_atom": 1.9, "centre_eV": null, "lower_mark_eV": null, "upper_mark_eV": -3.1}, "Pu 5f": {"electrons_per_atom": 5.3, "centre_eV": -1.29, "lower_mark_eV": -2.7, "upper_mark_eV": -0.5}, "S 3p": {"electrons_per_atom": 4.6, "centre_eV": -3.56, "lower_mark_eV": -4.7, "upper_mark_eV": -2.7}}, "shares_within_0.3_eV_of_the_valence_band_top_percent": {"Pa 5f": 93, "Pu 5f": 4, "Pu 6d": 1, "S 3p": 1, "Pa 6d": 1, "the rest": 1}, "shares_within_0.3_eV_of_the_conduction_band_bottom_percent": {"Pu 5f": 79, "Pa 5f": 10, "S 3p": 3, "Pa 6d": 3, "Pu 6d": 3, "the rest": 1}, "shares_of_the_highest_filled_state_percent": {"Pa 5f": 97, "Pu 5f": 2, "S 3p": 1}, "shares_of_the_lowest_empty_state_percent": {"Pu 5f": 94, "Pa 6d": 5, "the rest": 1}, "other_spins_edge_below_the_valence_band_top_eV": 2.39, "other_spins_edge_above_the_conduction_band_bottom_eV": 0.81, "top_and_bottom_have_opposite_spins": false}, "ground_state": {"method": "r²SCAN+rVV10", "program": "our DFT code", "energy_above_hull_meV_per_atom": 97, "magnetic_order": "ferromagnetic", "kind_of_order_is_decided_in_this_method": false}, "notes_on_the_results": {"notes": ["Part of Pa 6d lies far down, among the s bands, which pull its lower mark down to −13.3 eV, and can pull its centre too, which comes out at −5.49 eV, so neither is given as a value.", "Part of Pu 6d lies far down, among the s bands, which pull its lower mark down to −13.2 eV, and can pull its centre too, which comes out at −5.56 eV, so neither is given as a value.", "Energies are from the valence-band top, and states are counted down to −12 eV, or −17 for Pa 6d, Pu 6d and S 3p. A shell may have gaps between its marks, so its centre is a mean and needn't be a level. Weight in a distant band can pull a mark far out, and the centre too.", "The remaining notes are on the crystal's structure and ground state.", "The magnetic order is undecided, since the lowest states are too close to rank with confidence."]}, "run_times": {"this_property": ["Our DFT code, r²SCAN+rVV10 single point with density of states (14 atoms, 6×6×6 k-mesh, 10×10×10 k-mesh for the density of states, spin-polarised): 5.8 min on 16 vCPUs (Intel Xeon)."]}}